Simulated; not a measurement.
{"material": "amorphous SiO₂/largely crystalline HfO₂ with an oxide layer of 75% Th and 25% Mo", "family": "dipole layers between amorphous silica and largely crystalline hafnia", "design": {"dopant": "Mo", "codopant": "Th", "share": 75}, "added_cations_1e14_per_cm2": {"Mo": 1.81, "Th": 5.44}, "method": "Learned potentials made this structure. NEP89 quenched the two films, and PET-MAD relaxed them, and then, with every mass set to 25 u, melted the middle of the stack at 5000 K, held it at 3200 K for 4.5 ps, cooled it to 1400 K in 9 ps and then to 100 K, and relaxed it. r²SCAN at 500 eV (PAW, Γ point, dipole correction) then relaxed it for up to 12 steps, towards 0.12 eV/Å. Atoms tagged 0 stayed where the potentials put them, and those tagged 2 moved as one body. The undoped stacks' and crystalline oxides' values were calculated beforehand in the DFT code, with the same PAW files. A threshold shift is the vacuum step of a blank, which is the same stack with a layer of HfO₂, less this stack's.", "check_against_measurements": "This method missed its check: for six elements, differences between mean shifts were 0.32 V off, where 0.25 was allowed and predicting no change gives 0.44. That supports a large change's direction, and not its size. The other quantities are unchecked. No measured shift was compared for Mo. No measured shift was compared for Th.", "limits": "There is no silicon channel, gate metal or fixed charge, and the layer was put at the interface by hand. The potentials have no explicit long-range electrostatics. PET-MAD's energies favour large dipoles more than r²SCAN's do, so it probably exaggerates differences between layers. The slab's free faces can set its gap. The melt's height is fixed by an assumed volume for each oxide, which the added thickness mostly repeats.", "note": "This is one small glass. Its step scatters from glass to glass by 0.6 to 1.2 V, depending on the layer, so only the mean of many is a prediction. A state's shares are as the DFT code divides it among the atoms, and another division would give other shares.", "zero_of_the_shifts": "The blank only adds HfO₂ to HfO₂, which should shift nothing, yet its vacuum step lies 0.26 ± 0.05 V from that of the stack with no layer, for an unknown cause. So the zero of these shifts is unsure by about that much, and those from the blank were mostly more negative than the measured ones.", "threshold_shift_of_all_cells_V": {"mean": -0.302, "standard_error": 0.068, "cells": 125, "mean_from_the_stack_with_no_layer": -0.033}, "r2SCAN": {"vacuum_step_hafnia_less_silica_eV": -0.605, "slab_gap_eV": 3.062, "highest_filled_state_shares": {"Si": 0.0, "O": 0.95, "Hf": 0.05, "Mo": 0.0, "Th": 0.0}, "lowest_empty_state_shares": {"Si": 0.0, "O": 0.39, "Hf": 0.02, "Mo": 0.55, "Th": 0.05}, "threshold_shift_V": -0.247, "largest_force_left_eV_per_angstrom": 0.072, "dopants": {"Mo": {"effective_coordination_number": 3.93, "oxygen_bond_angstrom": 1.771, "share_of_its_oxygens_on_Si": 0.0, "share_of_its_oxygens_on_Hf": 0.38}, "Th": {"effective_coordination_number": 5.15, "oxygen_bond_angstrom": 2.311, "share_of_its_oxygens_on_Si": 0.46, "share_of_its_oxygens_on_Hf": 0.33}}, "Si_O_Si_bridges": 42, "oxygens_on_one_Si": 13, "O_O_bonds": 0}, "structure_from_the_learned_potentials": {"cell_angstrom": [10.5, 10.5, 30.0], "elements": "Si O Si O O O O O O Si O O O O Si Si O Si O Si O O O O Si O Si Si O O Si O O Si Si Si O O O Si O Si O O O Si Si Si Si O O O O O O O O O O O Si Si O O Si O O Si O O O O O O O Hf Hf O O Hf O O O Hf O O Hf O Hf O O Hf O Hf O O Hf Hf O O Hf O O Hf O O O O Hf Hf Hf O O O O O Hf O Hf O O O O O O O O Hf Hf O O O Hf Hf Hf O O O O O O Hf Hf O O O O O O O O O O O O O Mo O Th O O Th Th O O O Th Mo Th Th", "tags": "00010100001101010001111001111001111101100101001000011001000111011110001111212111112121212121211111221211212122221112212222211211122122121222122211111111111111111111111111", "positions_angstrom": [[9.522, 5.212, 6.384], [1.116, 10.161, 7.594], [8.882, 2.516, 6.377], [1.692, 7.217, 13.321], [2.77, 6.05, 5.551], [8.256, 3.273, 12.477], [8.828, 3.955, 5.6], [6.67, 3.954, 8.95], [2.35, 8.626, 5.669], [1.227, 9.735, 6.004], [3.505, 7.314, 15.168], [9.506, 5.706, 12.465], [7.623, 1.512, 6.11], [4.492, 8.258, 10.077], [9.323, 7.994, 6.323], [3.4, 4.43, 9.123], [2.025, 3.406, 5.289], [4.542, 7.228, 8.834], [2.175, 1.933, 7.339], [2.251, 0.27, 11.325], [10.122, 9.766, 9.625], [0.8, 1.976, 9.458], [0.882, 10.338, 12.092], [5.944, 7.46, 8.016], [6.15, 8.318, 6.636], [3.487, 9.915, 11.914], [3.952, 3.273, 17.43], [9.933, 8.122, 9.379], [2.501, 0.18, 9.69], [8.635, 5.38, 7.751], [1.447, 2.0, 5.882], [7.238, 1.02, 13.025], [6.29, 2.279, 10.863], [7.349, 10.096, 12.185], [9.314, 4.323, 11.715], [1.364, 2.898, 10.676], [1.71, 0.561, 5.161], [4.258, 3.09, 9.41], [5.997, 9.289, 11.964], [3.375, 7.465, 6.12], [9.518, 6.581, 5.541], [6.776, 2.491, 12.392], [7.717, 8.217, 6.216], [4.286, 5.743, 9.458], [3.365, 7.484, 7.745], [2.111, 4.739, 6.265], [3.213, 6.735, 13.68], [8.258, 4.146, 8.726], [6.875, 0.624, 7.276], [3.033, 4.495, 7.56], [9.944, 7.774, 7.829], [8.573, 9.282, 12.811], [0.155, 3.318, 11.712], [5.924, 9.937, 6.728], [8.842, 2.826, 7.975], [8.308, 8.27, 9.785], [4.935, 7.755, 5.664], [0.576, 4.932, 6.763], [10.242, 9.147, 5.635], [0.315, 7.332, 10.422], [8.495, 9.908, 9.567], [5.803, 2.672, 9.386], [5.98, 1.523, 8.268], [3.292, 5.118, 13.729], [4.529, 8.697, 11.641], [8.919, 4.427, 10.16], [7.836, 0.229, 10.75], [1.67, 0.915, 8.492], [10.326, 1.927, 6.005], [8.086, 10.448, 8.121], [2.109, 4.222, 10.107], [4.195, 7.421, 12.566], [1.108, 0.236, 17.23], [8.538, 3.617, 20.795], [1.467, 4.637, 24.834], [1.387, 10.207, 19.514], [8.472, 6.082, 23.304], [10.219, 1.052, 19.238], [9.184, 2.153, 15.582], [10.185, 7.642, 20.716], [0.573, 7.955, 16.567], [3.189, 0.637, 19.405], [6.715, 2.247, 22.828], [10.265, 2.413, 20.73], [1.46, 2.194, 24.771], [6.681, 0.673, 15.947], [3.216, 3.49, 24.41], [1.438, 1.066, 21.161], [6.717, 3.497, 24.415], [1.537, 3.556, 21.019], [4.97, 9.888, 24.831], [3.238, 2.298, 20.65], [10.214, 7.489, 22.813], [3.138, 7.742, 20.693], [8.443, 1.078, 21.156], [1.44, 6.327, 21.17], [8.55, 10.232, 19.48], [5.165, 0.022, 19.124], [6.72, 10.216, 23.017], [8.473, 9.894, 24.828], [6.763, 2.463, 20.684], [3.22, 4.961, 23.019], [4.776, 8.905, 20.459], [6.702, 7.785, 20.66], [10.216, 10.216, 23.007], [2.94, 3.433, 18.926], [3.215, 2.24, 22.823], [8.483, 8.858, 20.983], [4.97, 0.831, 23.308], [10.22, 8.743, 24.397], [1.468, 0.828, 23.296], [10.208, 2.243, 22.817], [10.212, 8.99, 19.126], [6.722, 3.827, 19.074], [10.362, 9.955, 14.773], [8.468, 2.201, 24.78], [4.97, 6.079, 23.307], [8.45, 6.345, 21.133], [3.221, 8.742, 24.401], [6.73, 7.495, 22.822], [3.223, 7.488, 22.818], [3.222, 10.212, 23.01], [4.964, 4.64, 24.839], [2.674, 2.941, 16.44], [1.444, 8.883, 21.065], [1.469, 7.446, 24.766], [4.922, 3.604, 20.843], [1.456, 4.966, 19.572], [8.523, 5.025, 19.317], [8.479, 7.451, 24.779], [6.719, 4.967, 23.025], [6.807, 9.21, 19.145], [8.468, 0.835, 23.302], [1.469, 6.074, 23.3], [5.121, 5.134, 19.538], [4.963, 2.197, 24.784], [5.145, 1.089, 21.021], [4.975, 7.447, 24.777], [8.469, 4.645, 24.835], [10.218, 4.961, 23.014], [5.011, 6.44, 21.168], [6.725, 8.744, 24.407], [10.215, 3.491, 24.406], [1.471, 9.888, 24.821], [5.81, 8.861, 14.718], [4.48, 4.873, 17.602], [4.071, 0.645, 14.679], [2.496, 8.526, 18.789], [3.232, 6.149, 19.362], [7.059, 1.223, 18.986], [1.072, 2.53, 14.455], [2.344, 1.939, 11.625], [10.435, 3.643, 19.052], [4.633, 9.634, 17.265], [6.781, 6.335, 19.207], [8.666, 4.256, 17.343], [10.427, 9.605, 16.54], [5.069, 3.215, 15.93], [10.356, 7.879, 12.538], [1.409, 5.194, 17.381], [8.838, 9.95, 17.217], [3.586, 2.982, 14.227], [0.369, 3.182, 16.797], [4.889, 2.046, 18.06], [5.616, 3.13, 13.233], [10.232, 6.191, 19.28], [9.984, 1.43, 13.624], [5.247, 10.173, 15.621], [7.021, 2.694, 16.958], [2.739, 6.992, 17.149]]}, "structure_after_r2SCAN": {"cell_angstrom": [10.5, 10.5, 30.0], "elements": "Si O Si O O O O O O Si O O O O Si Si O Si O Si O O O O Si O Si Si O O Si O O Si Si Si O O O Si O Si O O O Si Si Si Si O O O O O O O O O O O Si Si O O Si O O Si O O O O O O O Hf Hf O O Hf O O O Hf O O Hf O Hf O O Hf O Hf O O Hf Hf O O Hf O O Hf O O O O Hf Hf Hf O O O O O Hf O Hf O O O O O O O O Hf Hf O O O Hf Hf Hf O O O O O O Hf Hf O O O O O O O O O O O O O Mo O Th O O Th Th O O O Th Mo Th Th", "tags": "00010100001101010001111001111001111101100101001000011001000111011110001111212111112121212121211111221211212122221112212222211211122122121222122211111111111111111111111111", "positions_angstrom": [[9.522, 5.212, 6.384], [1.116, 10.161, 7.594], [8.882, 2.516, 6.377], [1.775, 7.154, 13.262], [2.77, 6.05, 5.551], [8.277, 3.247, 12.449], [8.828, 3.955, 5.6], [6.67, 3.954, 8.95], [2.35, 8.626, 5.669], [1.227, 9.735, 6.004], [3.659, 7.341, 15.056], [9.562, 5.661, 12.461], [7.623, 1.512, 6.11], [4.522, 8.284, 10.044], [9.323, 7.994, 6.323], [3.402, 4.426, 9.124], [2.025, 3.406, 5.289], [4.542, 7.228, 8.834], [2.175, 1.933, 7.339], [2.322, 0.228, 11.299], [10.143, 9.786, 9.596], [0.8, 1.96, 9.457], [0.971, 10.252, 12.064], [5.944, 7.46, 8.016], [6.15, 8.318, 6.636], [3.594, 9.917, 11.883], [4.223, 3.202, 17.359], [9.96, 8.137, 9.378], [2.535, 0.173, 9.66], [8.635, 5.38, 7.751], [1.447, 2.0, 5.882], [7.213, 1.015, 13.012], [6.318, 2.234, 10.831], [7.407, 10.098, 12.193], [9.346, 4.281, 11.707], [1.388, 2.866, 10.678], [1.71, 0.561, 5.161], [4.264, 3.091, 9.406], [6.1, 9.22, 11.933], [3.375, 7.465, 6.12], [9.518, 6.581, 5.541], [6.803, 2.482, 12.353], [7.717, 8.217, 6.216], [4.278, 5.748, 9.457], [3.365, 7.484, 7.745], [2.111, 4.739, 6.265], [3.3, 6.677, 13.622], [8.258, 4.146, 8.726], [6.875, 0.624, 7.276], [3.033, 4.495, 7.56], [9.944, 7.774, 7.829], [8.693, 9.401, 12.852], [0.181, 3.272, 11.708], [5.924, 9.937, 6.728], [8.842, 2.826, 7.975], [8.339, 8.282, 9.797], [4.935, 7.755, 5.664], [0.576, 4.932, 6.763], [10.242, 9.147, 5.635], [0.354, 7.352, 10.412], [8.517, 9.916, 9.565], [5.808, 2.67, 9.381], [5.98, 1.523, 8.268], [3.352, 5.063, 13.735], [4.608, 8.668, 11.618], [8.942, 4.413, 10.152], [7.885, 0.236, 10.756], [1.67, 0.915, 8.492], [10.326, 1.927, 6.005], [8.086, 10.448, 8.121], [2.113, 4.203, 10.109], [4.263, 7.353, 12.476], [1.48, -0.031, 17.189], [8.888, 3.547, 20.718], [1.813, 4.566, 24.755], [1.725, 10.138, 19.444], [8.818, 6.011, 23.225], [10.56, 0.964, 19.159], [9.314, 2.109, 15.562], [10.526, 7.579, 20.639], [0.844, 7.757, 16.524], [3.518, 0.57, 19.35], [7.061, 2.176, 22.749], [10.606, 2.336, 20.642], [1.806, 2.123, 24.692], [6.891, 0.612, 15.902], [3.562, 3.419, 24.331], [1.772, 1.0, 21.085], [7.063, 3.426, 24.336], [1.865, 3.49, 20.952], [5.316, 9.817, 24.752], [3.577, 2.229, 20.586], [10.56, 7.418, 22.734], [3.472, 7.674, 20.632], [8.778, 1.006, 21.065], [1.783, 6.26, 21.093], [8.879, 10.157, 19.376], [5.486, -0.045, 19.052], [7.066, 10.145, 22.938], [8.819, 9.823, 24.749], [7.115, 2.383, 20.611], [3.566, 4.89, 22.94], [5.116, 8.83, 20.398], [7.024, 7.719, 20.58], [10.562, 10.145, 22.928], [3.313, 3.406, 18.896], [3.561, 2.168, 22.744], [8.825, 8.782, 20.877], [5.316, 0.76, 23.229], [10.566, 8.672, 24.318], [1.814, 0.757, 23.217], [10.555, 2.172, 22.738], [10.559, 8.898, 19.022], [7.062, 3.755, 19.016], [10.624, 9.799, 14.772], [8.814, 2.13, 24.701], [5.316, 6.008, 23.228], [8.775, 6.272, 21.051], [3.567, 8.671, 24.322], [7.076, 7.424, 22.743], [3.569, 7.417, 22.739], [3.568, 10.141, 22.931], [5.31, 4.569, 24.76], [2.874, 2.882, 16.445], [1.768, 8.82, 21.004], [1.815, 7.375, 24.687], [5.269, 3.526, 20.795], [1.796, 4.901, 19.508], [8.835, 4.985, 19.276], [8.826, 7.38, 24.7], [7.065, 4.896, 22.946], [7.121, 9.148, 19.071], [8.814, 0.764, 23.223], [1.815, 6.003, 23.221], [5.435, 5.038, 19.477], [5.309, 2.126, 24.705], [5.494, 1.013, 20.934], [5.321, 7.376, 24.698], [8.815, 4.574, 24.756], [10.565, 4.89, 22.935], [5.352, 6.361, 21.094], [7.071, 8.673, 24.328], [10.561, 3.42, 24.327], [1.817, 9.817, 24.742], [6.036, 8.821, 14.636], [4.832, 4.782, 17.526], [4.257, 0.569, 14.648], [2.842, 8.454, 18.754], [3.574, 6.083, 19.301], [7.387, 1.167, 18.883], [1.193, 2.443, 14.42], [2.385, 1.898, 11.593], [10.778, 3.568, 18.952], [4.896, 9.518, 17.208], [7.09, 6.269, 19.131], [8.963, 4.273, 17.253], [10.727, 9.414, 16.552], [5.249, 3.094, 15.858], [10.423, 7.837, 12.55], [1.762, 5.178, 17.34], [9.129, 9.839, 17.179], [3.68, 2.878, 14.215], [0.541, 3.337, 16.668], [5.176, 1.977, 18.006], [5.636, 3.164, 13.142], [10.559, 6.113, 19.225], [10.079, 1.266, 13.665], [5.464, 10.112, 15.57], [7.248, 2.657, 16.902], [3.099, 6.964, 17.105]]}, "run_times": ["melt and quench of 2 cells with the learned potential PET-MAD, 64 runs (170 atoms): 2,316 to 6,025 s each on 4 vCPUs (AMD EPYC, Intel Xeon).", "r²SCAN relaxation, 127 runs (170 atoms): 137 to 1,621 s each on 16 vCPUs (AMD EPYC, Intel Xeon).", "HSE06 single point, 4 runs (170 atoms): 528 to 2,302 s each on 16 vCPUs (AMD EPYC, Intel Xeon)."]}